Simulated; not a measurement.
{"series": "On α-AlF₃(01-12) at its fivefold site, a compound of Al hands one CH₃ to one Al atom, and leaves with one of the surface's halogen atoms", "what_changes": "the ligands that stay", "about": "These values are gathered from the members' own records, and the series may have further members that aren't given here. A pair of members is compared in the methods that have both. The methods disagree on it if two put it in opposite orders, each by more than any stated margin, and it's otherwise too close to tell if one is within that margin. Signs are counted likewise. A percentage is null where the mean size is within the margin. Agreement between methods doesn't show that they're right.", "quantities": [{"quantity": "the largest rise on the whole way from the reactants to the products, any desorption included, in eV", "methods_and_checks": ["A model of a step in thermal atomic layer etching. Materials and reagents are varied systematically, so this pair needn't be a known or workable etch. A star marks what is bound to the surface. Each gas is the one written molecule, though some would condense or form dimers, as those of Al and Ga do strongly. Plane-wave PAW DFT on slabs in the DFT code, with no zero-point terms. A learned potential proposed the structures, r²SCAN+rVV10 converged them, and any other method is a single point on those. This sort missed our check against the temperatures at which chlorosilanes begin to exchange Cl for F on fluoride powders, which tests only an order. Over 14 cases, the path's highest point over the free reagent in r²SCAN+rVV10 put 16 of 22 like pairs (73%) in the measured order, where the mark was 75% and chance gives 50%. No other reagent or sort of surface was tested. Si(CH₃)₄, which doesn't react, lay above SiCl₄ on 5 of the 5 fluorides that have both values, where the mark was 5 of 6. No single step's measured barrier was found. RPBE has no dispersion term, so can put a state that dispersion binds, as it does a large adsorbed molecule, far too high. The methods' agreement is therefore also counted without it. A search with twice the effort and another seed led DFT to a highest saddle or a product over 0.1 eV lower in 8 of 28 repeated cases (by up to 1.19 eV), and to another sort of outcome in 3. On bare oxides alone, it found a lower one in 4 of 7. "], "members": [{"member": "Al(CH₃)₃", "note": "F* + Al(CH₃)₃ → CH₃* + AlF(CH₃)₂. Al goes to a terminal F that isn't bonded to that Al atom. In r²SCAN+rVV10 it is the leaving molecule's desorption (with any later settling of the surface), after the exchange, from the most strongly bound state that a separate search found, into which no path was calculated. Along the path alone it's 2.66 eV. No saddle was found on its path. Its own record lists a doubt.", "r²SCAN+rVV10": 3.14, "HSE06-D3(BJ)": 2.98, "rev-vdW-DF2": 2.73, "RPBE": 1.86, "ωB97M-V": 3.04}, {"member": "AlCl(CH₃)₂", "note": "F* + AlCl(CH₃)₂ → CH₃* + AlFCl(CH₃). Al goes to a terminal F that isn't bonded to that Al atom. In r²SCAN+rVV10 this path's own products lie 2.6 eV above the saddle. In r²SCAN+rVV10 it is the leaving molecule's desorption (with any later settling of the surface), after the exchange, from the most strongly bound state that a separate search found, into which no path was calculated. Along the path alone it's 3.09 eV. ", "r²SCAN+rVV10": 3.19, "HSE06-D3(BJ)": 3.01, "rev-vdW-DF2": 2.69, "RPBE": 1.93, "ωB97M-V": 3.07}], "agreement": {"margin": 0.03, "all methods but RPBE": {"on_each_member's_sign": {"agree": 2, "disagree": 0}, "on_each_pair's_order": {"agree": 0, "disagree": 1}}, "all methods": {"on_each_member's_sign": {"agree": 2, "disagree": 0}, "on_each_pair's_order": {"agree": 0, "disagree": 1}}, "HSE06-D3(BJ) against r²SCAN+rVV10": {"on_each_member's_sign": {"agree": 2, "disagree": 0}, "on_each_pair's_order": {"agree": 0, "disagree": 0, "too_close_to_tell": 1}, "mean_difference": -0.17, "mean_absolute_difference_as_percent_of_the_mean_size": 5.4, "mean_absolute_difference_in_changes_between_members_as_percent_of_their_mean_size": 40.0}, "rev-vdW-DF2 against r²SCAN+rVV10": {"on_each_member's_sign": {"agree": 2, "disagree": 0}, "on_each_pair's_order": {"agree": 0, "disagree": 1}, "mean_difference": -0.455, "mean_absolute_difference_as_percent_of_the_mean_size": 14.4, "mean_absolute_difference_in_changes_between_members_as_percent_of_their_mean_size": 180.0}, "ωB97M-V against r²SCAN+rVV10": {"on_each_member's_sign": {"agree": 2, "disagree": 0}, "on_each_pair's_order": {"agree": 0, "disagree": 0, "too_close_to_tell": 1}, "mean_difference": -0.11, "mean_absolute_difference_as_percent_of_the_mean_size": 3.5, "mean_absolute_difference_in_changes_between_members_as_percent_of_their_mean_size": 40.0}, "RPBE against r²SCAN+rVV10": {"on_each_member's_sign": {"agree": 2, "disagree": 0}, "on_each_pair's_order": {"agree": 1, "disagree": 0}, "mean_difference": -1.27, "mean_absolute_difference_as_percent_of_the_mean_size": 40.1, "mean_absolute_difference_in_changes_between_members_as_percent_of_their_mean_size": 40.0}}}, {"quantity": "the adsorption energy, in eV", "methods_and_checks": ["A model of a step in thermal atomic layer etching. Materials and reagents are varied systematically, so this pair needn't be a known or workable etch. A star marks what is bound to the surface. Each gas is the one written molecule, though some would condense or form dimers, as those of Al and Ga do strongly. Plane-wave PAW DFT on slabs in the DFT code, with no zero-point terms. A learned potential proposed the structures, r²SCAN+rVV10 converged them, and any other method is a single point on those. This sort missed our check against the temperatures at which chlorosilanes begin to exchange Cl for F on fluoride powders, which tests only an order. Over 14 cases, the path's highest point over the free reagent in r²SCAN+rVV10 put 16 of 22 like pairs (73%) in the measured order, where the mark was 75% and chance gives 50%. No other reagent or sort of surface was tested. Si(CH₃)₄, which doesn't react, lay above SiCl₄ on 5 of the 5 fluorides that have both values, where the mark was 5 of 6. No single step's measured barrier was found. RPBE has no dispersion term, so can put a state that dispersion binds, as it does a large adsorbed molecule, far too high. The methods' agreement is therefore also counted without it. A search with twice the effort and another seed led DFT to a highest saddle or a product over 0.1 eV lower in 8 of 28 repeated cases (by up to 1.19 eV), and to another sort of outcome in 3. On bare oxides alone, it found a lower one in 4 of 7. "], "members": [{"member": "Al(CH₃)₃", "note": "F* + Al(CH₃)₃ → CH₃* + AlF(CH₃)₂. The gas is bound as an adduct, by its Al to the surface's F. Its own record lists a doubt.", "r²SCAN+rVV10": -1.95, "HSE06-D3(BJ)": -1.83, "rev-vdW-DF2": -1.63, "RPBE": -0.65, "ωB97M-V": -1.87}, {"member": "AlCl(CH₃)₂", "note": "F* + AlCl(CH₃)₂ → CH₃* + AlFCl(CH₃). The gas is bound as an adduct, by its Al to the surface's F.", "r²SCAN+rVV10": -2.2, "HSE06-D3(BJ)": -2.12, "rev-vdW-DF2": -1.89, "RPBE": -1.0, "ωB97M-V": -2.14}], "agreement": {"margin": 0.03, "all methods but RPBE": {"on_each_member's_sign": {"agree": 2, "disagree": 0}, "on_each_pair's_order": {"agree": 1, "disagree": 0}}, "all methods": {"on_each_member's_sign": {"agree": 2, "disagree": 0}, "on_each_pair's_order": {"agree": 1, "disagree": 0}}, "HSE06-D3(BJ) against r²SCAN+rVV10": {"on_each_member's_sign": {"agree": 2, "disagree": 0}, "on_each_pair's_order": {"agree": 1, "disagree": 0}, "mean_difference": 0.1, "mean_absolute_difference_as_percent_of_the_mean_size": 4.8, "mean_absolute_difference_in_changes_between_members_as_percent_of_their_mean_size": 16.0}, "rev-vdW-DF2 against r²SCAN+rVV10": {"on_each_member's_sign": {"agree": 2, "disagree": 0}, "on_each_pair's_order": {"agree": 1, "disagree": 0}, "mean_difference": 0.315, "mean_absolute_difference_as_percent_of_the_mean_size": 15.2, "mean_absolute_difference_in_changes_between_members_as_percent_of_their_mean_size": 4.0}, "ωB97M-V against r²SCAN+rVV10": {"on_each_member's_sign": {"agree": 2, "disagree": 0}, "on_each_pair's_order": {"agree": 1, "disagree": 0}, "mean_difference": 0.07, "mean_absolute_difference_as_percent_of_the_mean_size": 3.4, "mean_absolute_difference_in_changes_between_members_as_percent_of_their_mean_size": 8.0}, "RPBE against r²SCAN+rVV10": {"on_each_member's_sign": {"agree": 2, "disagree": 0}, "on_each_pair's_order": {"agree": 1, "disagree": 0}, "mean_difference": 1.25, "mean_absolute_difference_as_percent_of_the_mean_size": 60.2, "mean_absolute_difference_in_changes_between_members_as_percent_of_their_mean_size": 40.0}}}, {"quantity": "the reaction energy, in eV", "methods_and_checks": ["A model of a step in thermal atomic layer etching. Materials and reagents are varied systematically, so this pair needn't be a known or workable etch. A star marks what is bound to the surface. Each gas is the one written molecule, though some would condense or form dimers, as those of Al and Ga do strongly. Plane-wave PAW DFT on slabs in the DFT code, with no zero-point terms. A learned potential proposed the structures, r²SCAN+rVV10 converged them, and any other method is a single point on those. This sort missed our check against the temperatures at which chlorosilanes begin to exchange Cl for F on fluoride powders, which tests only an order. Over 14 cases, the path's highest point over the free reagent in r²SCAN+rVV10 put 16 of 22 like pairs (73%) in the measured order, where the mark was 75% and chance gives 50%. No other reagent or sort of surface was tested. Si(CH₃)₄, which doesn't react, lay above SiCl₄ on 5 of the 5 fluorides that have both values, where the mark was 5 of 6. No single step's measured barrier was found. RPBE has no dispersion term, so can put a state that dispersion binds, as it does a large adsorbed molecule, far too high. The methods' agreement is therefore also counted without it. A search with twice the effort and another seed led DFT to a highest saddle or a product over 0.1 eV lower in 8 of 28 repeated cases (by up to 1.19 eV), and to another sort of outcome in 3. On bare oxides alone, it found a lower one in 4 of 7. "], "members": [{"member": "Al(CH₃)₃", "note": "F* + Al(CH₃)₃ → CH₃* + AlF(CH₃)₂. Its own record lists a doubt.", "r²SCAN+rVV10": 0.71, "HSE06-D3(BJ)": 0.72, "rev-vdW-DF2": 0.62, "RPBE": 0.78, "ωB97M-V": 0.66}, {"member": "AlCl(CH₃)₂", "note": "F* + AlCl(CH₃)₂ → CH₃* + AlFCl(CH₃).", "r²SCAN+rVV10": 0.89, "HSE06-D3(BJ)": 0.89, "rev-vdW-DF2": 0.8, "RPBE": 0.94, "ωB97M-V": 0.84}], "agreement": {"margin": 0.03, "all methods but RPBE": {"on_each_member's_sign": {"agree": 2, "disagree": 0}, "on_each_pair's_order": {"agree": 1, "disagree": 0}}, "all methods": {"on_each_member's_sign": {"agree": 2, "disagree": 0}, "on_each_pair's_order": {"agree": 1, "disagree": 0}}, "HSE06-D3(BJ) against r²SCAN+rVV10": {"on_each_member's_sign": {"agree": 2, "disagree": 0}, "on_each_pair's_order": {"agree": 1, "disagree": 0}, "mean_difference": 0.005, "mean_absolute_difference_as_percent_of_the_mean_size": 0.6, "mean_absolute_difference_in_changes_between_members_as_percent_of_their_mean_size": 5.6}, "rev-vdW-DF2 against r²SCAN+rVV10": {"on_each_member's_sign": {"agree": 2, "disagree": 0}, "on_each_pair's_order": {"agree": 1, "disagree": 0}, "mean_difference": -0.09, "mean_absolute_difference_as_percent_of_the_mean_size": 11.2, "mean_absolute_difference_in_changes_between_members_as_percent_of_their_mean_size": 0.0}, "ωB97M-V against r²SCAN+rVV10": {"on_each_member's_sign": {"agree": 2, "disagree": 0}, "on_each_pair's_order": {"agree": 1, "disagree": 0}, "mean_difference": -0.05, "mean_absolute_difference_as_percent_of_the_mean_size": 6.2, "mean_absolute_difference_in_changes_between_members_as_percent_of_their_mean_size": 0.0}, "RPBE against r²SCAN+rVV10": {"on_each_member's_sign": {"agree": 2, "disagree": 0}, "on_each_pair's_order": {"agree": 1, "disagree": 0}, "mean_difference": 0.06, "mean_absolute_difference_as_percent_of_the_mean_size": 7.5, "mean_absolute_difference_in_changes_between_members_as_percent_of_their_mean_size": 11.1}}}]}